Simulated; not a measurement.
{"formula": "Sc4As3S", "space_group": "Cmmm", "property": "optical response and colour of a metal", "method": {"name": "r²SCAN", "program": "dft", "known_error": "In our tests on 21 metals, its reflectance near 633 nm missed the measured one by 4 percentage points in the median, but by 19 to 28 in copper, TiN and AuAl₂, and in an earlier test by 38 in VN."}, "notes": ["The spectrum is that of independent particles, without local fields or spin–orbit coupling. The free electrons' damping isn't calculated, but taken as 0.1 eV. The transitions between bands are smeared by 0.1 eV, and their lifetimes, which would smooth peaks and dips, are left out.", "A reflectance is a flat surface's at normal incidence, and the colour is that of its mirror reflection in daylight. They and ε are means over polarisations. The film is free-standing and has that mean ε, and the sunlight is AM1.5G. The sphere is far smaller than the wavelength, and a value for a range is a mean over photon energy.", "The lowest plasmon is taken as the first energy at which ε₁ rises through zero with an ε₂ under 2, or under 5 if that zero is sharp. The strongest peak of energy loss can lie far higher. Over 8 eV ε₁ often grazes zero, so the plasmon can be many eV wide, and another zero could have counted. Its energy hasn't been tested against measurement."], "values": {"unscreened_plasma_energy_of_free_electrons_eV": 3.9, "polarisation_of_plasmon_and_onset": "none, as they are those of the mean ε", "lowest_plasmon_eV": 17.91, "interband_onset_eV": null, "reflectance_percent": {"450 nm": 38, "550 nm": 37, "633 nm": 35, "650 nm": 34}, "permittivity_at_633_nm": {"ε1": 8.9, "ε2": 8.7}, "interband_ε2": {"0.5 eV": 2.3, "0.75 eV": 1.3, "1 eV": 3.0, "1.25 eV": 5.7, "1.5 eV": 7.3, "2 eV": 8.7, "3 eV": 10, "5 eV": 9.0}, "colour_CIELAB": {"L*": 67, "a*": -2, "b*": -2, "C*": 2}, "sunlight_absorbed_by_an_opaque_piece_percent": 61, "daylight_through_a_10_nm_film_percent": 39, "width_of_hyperbolic_range_eV": 0.0, "absorption_of_a_small_sphere_in_water_um2_per_um3": {"400 to 700 nm": 12, "700 to 1350 nm": 8.2}, "mean_interband_ε2_from_800_to_2500_nm": 3.8}, "structure": {"cell": {"a": 7.663, "b": 10.818, "c": 3.827}, "sites": [["Sc", "4g", 0.2505, 0, 0], ["Sc", "4j", 0, 0.2499, 0.5], ["As", "2c", 0.5, 0, 0.5], ["As", "4e", 0.25, 0.25, 0], ["S", "2d", 0, 0, 0.5]], "relaxed_in": "r²SCAN", "starting_structure": "a calculated one from the Alexandria database"}, "ground_state": {"method": "r²SCAN", "program": "dft", "energy_above_hull_meV_per_atom": 3, "magnetic_order": "none"}, "notes_on_the_results": {"notes": ["The mean ε₁ first rises through zero at 0.98 eV, but with an ε₂ of 4.4 that is too damped to count as a plasmon. With such a loss a zero counts only if its width is under a fifth of its energy, and this one's width is 0.25 eV, which depends on the assumed damping. The lowest zero that is sharp, or has little loss, is the plasmon at 17.91 eV. By axis, the lowest plasmons are: none under 8 eV (a zero at 0.95 eV is too damped) along a, 1.05 eV along b and none under 8 eV (a zero at 0.96 eV is too damped) along c.", "Up to 8 eV, the mean ε₂ of the transitions between bands has local peaks of 11 at 2.7 eV and 7.0 at 7.0 eV. It is already over 1 at 0.3 eV, the lowest energy that is looked at, so no onset is given. A clear window, in which it stays under 1 just above the plasmon, is looked for only where the plasmon lies under 5 eV.", "Between 0.5 and 5 eV, a small sphere of it in water absorbs with its most prominent peak at 0.89 eV, where its cross-section for each volume is 21 μm² per μm³ and ε is −2.9 + 3.8i for the polarisation that absorbs most. By 5 eV that cross-section has risen further, to 50. The sphere's plasmon needs ε₁ near −3.5 and a small ε₂.", "From 5.27 eV to 5.51 eV, ε₁ is negative for one polarisation and positive for another, and that is the widest of several such stretches. But to count as hyperbolic it has to be larger in size than ε₂ in both, and no such range is 0.05 eV wide. Within that stretch it comes nearest at 5.35 eV, where ε is −0.01 + 8.0i along a, −0.50 + 8.6i along b and 0.41 + 8.2i along c."]}, "run_times": {"this_property": ["r²SCAN single point with independent-particle optics (8 atoms, 384 k-points, 66 empty bands): 30 min on 4 vCPUs (AMD EPYC)."]}}